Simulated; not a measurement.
{"material": "amorphous SiO₂/largely crystalline HfO₂ with an oxide layer of Mg, at 10.9×10¹⁴ cations/cm²", "family": "thinner and thicker dipole layers between amorphous silica and largely crystalline hafnia", "design": {"dopant": "Mg", "codopant": null, "share": 50, "cations": 12}, "added_cations_1e14_per_cm2": {"Mg": 10.88}, "method": "Learned potentials made this structure. NEP89 quenched the two films, and PET-MAD relaxed them, and then, with every mass set to 25 u, melted the middle of the stack at 5000 K, held it at 3200 K for 4.5 ps, cooled it to 1400 K in 9 ps and then to 100 K, and relaxed it. r²SCAN at 500 eV (PAW, Γ point, dipole correction) then relaxed it for up to 12 steps, towards 0.12 eV/Å. Atoms tagged 0 stayed where the potentials put them, and those tagged 2 moved as one body. The undoped stacks' and crystalline oxides' values were calculated beforehand in the DFT code, with the same PAW files. A threshold shift is the vacuum step of a blank, which is the same stack with a layer of HfO₂, less this stack's. The blank's layer has as many cations as this one. What HSE06 adds to the blank is taken from a blank with eight. No cell was tested for whether bonds still join the silica to the hafnia.", "check_against_measurements": "At this dose the method failed its check. With La, Al and Y, mean shifts from the blank were 0.37 V off, where predicting no shift gives 0.29, though the three came out in the measured order. From the stack with no layer, which wasn't the check's zero, they were 0.20 V off. The measured values were interpolated or scaled from other doses, and the other elements and quantities are unchecked at this one. Measured with Mg alone, in other stacks: −0.2 V (Ritzenthaler et al., ICICDT 2015) and −0.5 V (Sato et al., VLSI Symposium 2008), both at unknown doses.", "limits": "There is no silicon channel, gate metal or fixed charge, and the layer was put at the interface by hand. The potentials have no explicit long-range electrostatics. PET-MAD's energies favour large dipoles more than r²SCAN's do, so it probably exaggerates differences between layers. The slab's free faces can set its gap. The melt's height is fixed by an assumed volume for each oxide, which the added thickness mostly repeats.", "note": "This is one small glass. Its step scatters from glass to glass by 0.6 to 1.2 V, depending on the layer, so only the mean of many is a prediction. A state's shares are as the DFT code divides it among the atoms, and another division would give other shares.", "zero_of_the_shifts": "The blank only adds HfO₂ to HfO₂, which should shift nothing, yet its vacuum step lies 0.41 ± 0.05 V from that of the stack with no layer, for an unknown cause. So the zero of these shifts is unsure by about that much, and those from the blank were mostly more negative than the measured ones.", "threshold_shift_of_all_cells_V": {"mean": -0.498, "standard_error": 0.091, "cells": 128, "mean_from_the_stack_with_no_layer": -0.088}, "r2SCAN": {"vacuum_step_hafnia_less_silica_eV": -0.128, "slab_gap_eV": 3.05, "highest_filled_state_shares": {"Si": 0.0, "O": 0.96, "Hf": 0.04, "Mg": 0.0}, "lowest_empty_state_shares": {"Si": 0.07, "O": 0.59, "Hf": 0.1, "Mg": 0.23}, "threshold_shift_V": -1.784, "largest_force_left_eV_per_angstrom": 0.068, "dopants": {"Mg": {"effective_coordination_number": 4.21, "oxygen_bond_angstrom": 2.015, "share_of_its_oxygens_on_Si": 0.58, "share_of_its_oxygens_on_Hf": 0.58}}, "Si_O_Si_bridges": 37, "oxygens_on_one_Si": 22, "O_O_bonds": 0}, "structure_from_the_learned_potentials": {"cell_angstrom": [10.5, 10.5, 29.0], "elements": "Si O Si O O O O O O Si O O O O Si Si O Si O Si O O O O Si O Si Si O O Si O O Si Si Si O O O Si O Si O O O Si Si Si Si O O O O O O O O O O O Si Si O O Si O O Si O O O O O O O Hf Hf O O Hf O O O Hf O O Hf O Hf O O Hf O Hf O O Hf Hf O O Hf O O Hf O O O O Hf Hf Hf O O O O O Hf O Hf O O O O O O O O Hf Hf O O O Hf Hf Hf O O O O O O Hf Hf O Mg Mg O O Mg O O O O Mg Mg O O Mg O Mg Mg Mg Mg Mg O O Mg O", "tags": "000101000011010100011110011110011111011001010010000110010001110111100011112121111121212121212111112212112121222211122122222112111221221212221222111111111111111111111111", "positions_angstrom": [[9.522, 5.212, 6.493], [1.116, 10.161, 7.703], [8.882, 2.516, 6.486], [0.814, 1.889, 17.145], [2.77, 6.05, 5.66], [2.07, 3.806, 13.137], [8.828, 3.955, 5.709], [6.67, 3.954, 9.059], [2.35, 8.626, 5.778], [1.227, 9.735, 6.114], [6.438, 1.01, 17.923], [0.202, 8.92, 12.667], [7.623, 1.512, 6.219], [4.566, 8.287, 10.114], [9.323, 7.994, 6.432], [3.282, 4.526, 9.267], [2.025, 3.406, 5.398], [4.542, 7.228, 8.943], [2.175, 1.933, 7.448], [3.0, 0.222, 11.339], [9.889, 5.382, 12.491], [0.169, 1.196, 9.244], [2.039, 1.175, 12.284], [5.944, 7.46, 8.125], [6.15, 8.318, 6.745], [4.46, 0.273, 11.983], [9.279, 9.938, 15.593], [9.87, 7.938, 9.553], [2.725, 0.606, 9.783], [8.635, 5.38, 7.86], [1.447, 2.0, 5.991], [6.114, 2.264, 10.921], [7.232, 5.567, 11.948], [7.265, 1.235, 11.489], [8.726, 5.595, 11.356], [2.317, 2.252, 13.48], [1.71, 0.561, 5.27], [4.162, 3.147, 9.529], [1.217, 1.664, 14.557], [3.375, 7.465, 6.229], [9.518, 6.581, 5.65], [7.169, 4.866, 15.493], [7.717, 8.217, 6.325], [4.357, 5.725, 9.531], [3.365, 7.484, 7.854], [2.111, 4.739, 6.374], [1.265, 8.136, 11.709], [8.258, 4.146, 8.836], [6.875, 0.624, 7.385], [3.033, 4.495, 7.67], [9.944, 7.774, 7.939], [8.539, 1.368, 10.499], [1.934, 6.858, 12.398], [5.924, 9.937, 6.837], [8.842, 2.826, 8.084], [9.454, 9.462, 10.078], [4.935, 7.755, 5.773], [0.576, 4.932, 6.872], [10.242, 9.147, 5.744], [0.841, 7.762, 10.192], [9.225, 0.44, 9.36], [5.68, 2.729, 9.395], [5.98, 1.523, 8.377], [8.908, 6.984, 10.459], [0.714, 2.716, 15.788], [8.926, 4.369, 10.285], [7.141, 10.151, 11.703], [1.67, 0.915, 8.601], [10.326, 1.927, 6.114], [8.086, 10.448, 8.23], [1.979, 4.542, 10.142], [2.499, 9.211, 11.695], [4.896, 6.043, 20.01], [8.723, 0.78, 16.451], [1.417, 4.563, 23.725], [3.445, 4.646, 14.632], [8.422, 6.008, 22.195], [5.177, 3.21, 18.707], [6.222, 6.128, 15.181], [8.298, 10.327, 18.26], [1.574, 4.091, 15.759], [2.769, 9.252, 17.793], [6.665, 2.172, 21.719], [8.425, 5.241, 18.284], [1.41, 2.12, 23.662], [3.044, 9.41, 14.605], [3.165, 3.415, 23.301], [1.796, 0.865, 19.726], [6.667, 3.422, 23.305], [3.213, 6.543, 17.672], [4.92, 9.814, 23.722], [3.365, 8.103, 16.232], [10.164, 7.415, 21.704], [3.321, 2.143, 19.575], [6.549, 6.212, 17.888], [2.607, 3.788, 18.871], [7.904, 1.975, 14.875], [1.253, 0.114, 17.933], [6.67, 10.142, 21.908], [8.422, 9.82, 23.719], [6.421, 7.326, 19.675], [3.17, 4.886, 21.91], [5.29, 8.149, 13.115], [6.734, 2.244, 19.651], [10.166, 10.141, 21.898], [4.73, 8.628, 19.689], [3.164, 2.165, 21.714], [0.379, 9.757, 15.828], [4.92, 0.757, 22.199], [10.17, 8.669, 23.288], [1.417, 0.754, 22.187], [10.158, 2.169, 21.708], [10.304, 5.294, 17.911], [1.63, 6.258, 19.992], [8.164, 0.808, 19.962], [8.418, 2.127, 23.671], [4.92, 6.004, 22.198], [6.924, 8.943, 18.518], [3.171, 8.667, 23.292], [6.68, 7.42, 21.713], [3.173, 7.414, 21.709], [3.172, 10.138, 21.901], [4.914, 4.566, 23.73], [10.141, 9.759, 18.523], [7.516, 2.01, 12.873], [1.419, 7.372, 23.657], [4.95, 0.912, 20.059], [1.661, 5.36, 18.315], [4.935, 9.987, 18.342], [8.429, 7.376, 23.67], [6.669, 4.893, 21.916], [5.147, 8.766, 16.606], [8.418, 0.761, 22.193], [1.419, 6.0, 22.191], [5.156, 2.334, 16.704], [4.912, 2.122, 23.675], [8.207, 6.318, 19.948], [4.925, 7.373, 23.668], [8.419, 4.57, 23.726], [10.168, 4.887, 21.905], [4.348, 4.124, 16.335], [6.675, 8.67, 23.298], [10.165, 3.416, 23.297], [1.42, 9.814, 23.712], [1.32, 5.076, 11.807], [1.214, 10.104, 14.097], [3.727, 2.152, 14.257], [3.217, 6.608, 14.851], [6.817, 7.626, 16.413], [7.636, 4.09, 14.125], [8.535, 5.529, 16.07], [6.023, 1.212, 15.184], [9.714, 3.033, 15.223], [8.959, 9.647, 12.298], [9.569, 4.828, 14.4], [8.362, 8.766, 16.153], [8.045, 3.529, 19.059], [6.422, 3.782, 12.5], [6.929, 3.459, 16.352], [4.764, 5.119, 18.174], [3.256, 7.368, 19.777], [4.593, 0.273, 14.041], [5.94, 6.382, 13.23], [5.505, 9.111, 11.488], [8.942, 0.061, 14.101], [4.86, 4.698, 13.264], [3.417, 7.864, 13.255], [3.737, 1.172, 17.662]]}, "structure_after_r2SCAN": {"cell_angstrom": [10.5, 10.5, 29.0], "elements": "Si O Si O O O O O O Si O O O O Si Si O Si O Si O O O O Si O Si Si O O Si O O Si Si Si O O O Si O Si O O O Si Si Si Si O O O O O O O O O O O Si Si O O Si O O Si O O O O O O O Hf Hf O O Hf O O O Hf O O Hf O Hf O O Hf O Hf O O Hf Hf O O Hf O O Hf O O O O Hf Hf Hf O O O O O Hf O Hf O O O O O O O O Hf Hf O O O Hf Hf Hf O O O O O O Hf Hf O Mg Mg O O Mg O O O O Mg Mg O O Mg O Mg Mg Mg Mg Mg O O Mg O", "tags": "000101000011010100011110011110011111011001010010000110010001110111100011112121111121212121212111112212112121222211122122222112111221221212221222111111111111111111111111", "positions_angstrom": [[9.522, 5.212, 6.493], [1.116, 10.161, 7.703], [8.882, 2.516, 6.486], [0.799, 1.693, 17.067], [2.77, 6.05, 5.66], [2.013, 3.736, 13.131], [8.828, 3.955, 5.709], [6.67, 3.954, 9.059], [2.35, 8.626, 5.778], [1.227, 9.735, 6.114], [6.401, 0.713, 17.877], [0.18, 8.842, 12.633], [7.623, 1.512, 6.219], [4.545, 8.306, 10.09], [9.323, 7.994, 6.432], [3.286, 4.523, 9.268], [2.025, 3.406, 5.398], [4.542, 7.228, 8.943], [2.175, 1.933, 7.448], [3.001, 0.172, 11.293], [9.865, 5.362, 12.499], [0.175, 1.194, 9.251], [2.011, 1.152, 12.164], [5.944, 7.46, 8.125], [6.15, 8.318, 6.745], [4.447, 0.208, 11.969], [9.217, 9.823, 15.554], [9.852, 7.925, 9.554], [2.758, 0.562, 9.732], [8.635, 5.38, 7.86], [1.447, 2.0, 5.991], [6.109, 2.221, 10.915], [7.229, 5.512, 11.968], [7.269, 1.189, 11.47], [8.711, 5.585, 11.363], [2.266, 2.168, 13.404], [1.71, 0.561, 5.27], [4.17, 3.15, 9.524], [1.18, 1.546, 14.476], [3.375, 7.465, 6.229], [9.518, 6.581, 5.65], [7.114, 4.754, 15.543], [7.717, 8.217, 6.325], [4.361, 5.727, 9.526], [3.365, 7.484, 7.854], [2.111, 4.739, 6.374], [1.26, 8.088, 11.674], [8.258, 4.146, 8.836], [6.875, 0.624, 7.385], [3.033, 4.495, 7.67], [9.944, 7.774, 7.939], [8.529, 1.369, 10.472], [1.928, 6.809, 12.35], [5.924, 9.937, 6.837], [8.842, 2.826, 8.084], [9.46, 9.455, 10.065], [4.935, 7.755, 5.773], [0.576, 4.932, 6.872], [10.242, 9.147, 5.744], [0.828, 7.715, 10.158], [9.229, 0.434, 9.357], [5.685, 2.725, 9.402], [5.98, 1.523, 8.377], [8.878, 6.997, 10.486], [0.698, 2.574, 15.747], [8.936, 4.378, 10.276], [7.142, 10.1, 11.642], [1.67, 0.915, 8.601], [10.326, 1.927, 6.114], [8.086, 10.448, 8.23], [1.986, 4.526, 10.142], [2.473, 9.176, 11.655], [4.804, 5.723, 19.978], [8.697, 0.654, 16.432], [1.327, 4.194, 23.682], [3.458, 4.474, 14.616], [8.332, 5.639, 22.152], [5.179, 2.926, 18.716], [6.152, 5.994, 15.186], [8.218, 10.027, 18.178], [1.601, 3.925, 15.778], [2.707, 9.063, 17.719], [6.575, 1.804, 21.676], [8.326, 4.842, 18.255], [1.32, 1.751, 23.619], [3.013, 9.262, 14.579], [3.075, 3.047, 23.258], [1.733, 0.631, 19.638], [6.577, 3.054, 23.262], [3.088, 6.318, 17.604], [4.83, 9.445, 23.679], [3.312, 7.889, 16.202], [10.074, 7.046, 21.661], [3.267, 1.886, 19.548], [6.456, 5.889, 17.851], [2.704, 3.579, 18.771], [7.892, 1.865, 14.874], [1.181, -0.096, 17.855], [6.58, 9.774, 21.865], [8.332, 9.451, 23.676], [6.344, 6.985, 19.633], [3.08, 4.518, 21.867], [5.282, 8.044, 13.066], [6.702, 1.894, 19.648], [10.076, 9.773, 21.855], [4.638, 8.29, 19.595], [3.074, 1.796, 21.671], [0.311, 9.601, 15.756], [4.83, 0.388, 22.156], [10.08, 8.3, 23.245], [1.327, 0.385, 22.144], [10.068, 1.8, 21.665], [10.209, 4.745, 17.883], [1.534, 5.887, 19.92], [8.074, 0.416, 19.934], [8.328, 1.758, 23.628], [4.83, 5.636, 22.155], [6.872, 8.602, 18.466], [3.081, 8.299, 23.249], [6.59, 7.052, 21.67], [3.083, 7.045, 21.666], [3.082, 9.77, 21.858], [4.824, 4.197, 23.687], [10.085, 9.521, 18.427], [7.544, 1.94, 12.855], [1.329, 7.003, 23.614], [4.855, 0.592, 20.007], [1.571, 5.039, 18.22], [4.86, 9.71, 18.318], [8.339, 7.008, 23.627], [6.579, 4.524, 21.873], [5.088, 8.541, 16.558], [8.328, 0.392, 22.15], [1.329, 5.631, 22.148], [5.156, 2.13, 16.749], [4.822, 1.754, 23.632], [8.119, 5.945, 19.891], [4.835, 7.004, 23.625], [8.329, 4.202, 23.683], [10.078, 4.518, 21.862], [4.378, 3.911, 16.291], [6.585, 8.301, 23.255], [10.075, 3.048, 23.254], [1.33, 9.445, 23.669], [1.304, 5.024, 11.813], [1.207, 9.976, 14.085], [3.678, 2.045, 14.164], [3.19, 6.434, 14.776], [6.789, 7.434, 16.484], [7.56, 3.97, 14.166], [8.491, 5.46, 16.054], [6.007, 1.126, 15.146], [9.708, 2.93, 15.176], [8.923, 9.536, 12.282], [9.497, 4.74, 14.395], [8.284, 8.676, 16.167], [8.034, 3.159, 19.125], [6.422, 3.695, 12.511], [6.979, 3.345, 16.447], [4.633, 4.815, 18.178], [3.163, 7.022, 19.741], [4.551, 0.175, 14.035], [5.903, 6.274, 13.247], [5.505, 9.061, 11.483], [8.854, -0.07, 14.071], [4.833, 4.585, 13.209], [3.412, 7.754, 13.239], [3.713, 0.958, 17.605]]}, "run_times": ["melt and quench of 2 cells with the learned potential PET-MAD, 64 runs (168 atoms): 2,048 to 5,435 s each on 4 vCPUs (AMD EPYC, Intel Xeon).", "r²SCAN relaxation, 128 runs (168 atoms): 111 to 1,016 s each on 16 vCPUs (AMD EPYC, Intel Xeon).", "HSE06 single point, 4 runs (168 atoms): 385 to 671 s each on 16 vCPUs (AMD EPYC, Intel Xeon)."]}